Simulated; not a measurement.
{"formula": "NbBO4", "space_group": "I4_1/amd", "property": "band gap", "method": {"name": "HSE06, without phonons or spin–orbit coupling, but for the values that name the coupling", "program": "dft", "known_error": "In our tests on 35 oxides of early transition metals to which it gave over 4 eV, HSE06's gap was always wider than the measured one, mostly an edge of absorption, by 1.0 eV on average."}, "notes": ["HSE06's band edges were sought on its k-mesh, at points where the ground state's bands lie at or near their edges, and where its own levels pointed to a narrower gap. So a place that symmetry doesn't fix is usually taken from those bands, and is only rough.", "Coordinates of k are in the reciprocal axes of the conventional cell."], "structure": {"origin_choice": 2, "cell": {"a": 6.238, "c": 5.474}, "sites": [["Nb", "4a", 0, 0.75, 0.125], ["B", "4b", 0, 0.25, 0.375], ["O", "16h", 0, 0.0719, 0.2]], "relaxed_in": "r²SCAN", "starting_structure": "a measured one from the Crystallography Open Database"}, "values": {"band_gap_eV": 4.24, "gap_type": "indirect, but nearly direct", "valence_top_at": "near k = (0, 0, 0.21)", "conduction_bottom_at": "near k = (0.08, 0.08, 0)", "least_direct_gap_eV": 4.27, "least_direct_gap_at": "Γ", "band_gap_with_spin_orbit_eV": 4.24}, "ground_state": {"method": "r²SCAN", "program": "dft", "energy_above_hull_meV_per_atom": 0, "band_gap_eV": 3.11, "magnetic_order": "none"}, "notes_on_the_results": {"notes": ["At their nearest, the two edges' k-points lie 0.26 Å⁻¹ apart.", "Spin–orbit coupling doesn't change the gap in r²SCAN on this structure, and so is taken not to change HSE06's."]}, "run_times": {"this_property": ["HSE06 single point with band energies (12 atoms, 45 k-points, bands at 2 k-points): 15 s on 16 vCPUs (AMD EPYC).", "r²SCAN+SOC single point with band energies (12 atoms, 5×5×5 k-mesh, with a search for the band edges): 26 s on 16 vCPUs (AMD EPYC).", "Together these used 11 vCPU-minutes.", "Of these, the runs added for a study of the band edges with spin–orbit coupling used 6.9 vCPU-minutes."]}}